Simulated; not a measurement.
{"formula": "LaPdBi", "space_group": "F-43m", "property": "the elastic constants, and the bulk, shear and Young's moduli", "method": {"name": "small strains, starting from the crystal as relaxed in AM05", "program": "VASP 6.6.1", "run_in": "AM05", "as_run": ["VASP strained the relaxed crystal, in AM05."], "in_general": "The cell is strained slightly along each independent direction, its atoms are relaxed, and the elastic constants are read from the stresses, in the ground state's own method and magnetic order. The moduli are Hill's means for a dense polycrystal at 0 K. They say how a perfect crystal gives at first, and nothing of when it yields or breaks. Our DFT code, VASP or ABINIT gives the forces and stresses, and our own scripts fit the constants to them. Outside our DFT code they also relax the atoms, and they correct VASP's stress for its cutoff."}, "notes": ["VASP strained the relaxed crystal, in AM05."], "structure": {"cell": {"a": 6.846}, "sites": [["La", "4a", 0, 0, 0], ["Pd", "4c", 0.25, 0.25, 0.25], ["Bi", "4b", 0.5, 0.5, 0.5]], "relaxed_in": "AM05", "starting_structure": "a calculated one from the Materials Project"}, "values": {"bulk_modulus_in_GPa": 78, "shear_modulus_in_GPa": 36, "Young's_modulus_in_GPa": 94}, "notes_on_the_results": {"notes": ["Elastic constants in GPa (atoms relaxed under strains of about 1%): C₁₁ = 139, C₁₂ = 47.6, C₄₄ = 31.1.", "A polycrystal, by Hill's mean: bulk modulus 78.1 GPa, shear modulus 36.3 GPa, Young's modulus 94.4 GPa, Poisson's ratio 0.30."]}, "run_times": {"this_calculation": ["The learned potential PET-OMat, finite-difference Hessian to precondition DFT's relaxation, 2 runs (3 atoms): 8 to 9 s each on 4 vCPUs (Intel Xeon).", "VASP, AM05 relaxation in a fixed cell for the elastic constants, 2 runs (3 atoms, 15×15×15 k-mesh): 4.6 min (3 steps) and 4.9 min (2 steps) on 16 vCPUs.", "Together these used 2.6 vCPU-hours."]}}